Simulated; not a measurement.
{"formula": "In3Al", "space_group": "P4/mmm", "property": "Bader charges", "method": {"name": "r²SCAN, with Bader's analysis of the density", "program": "our DFT code", "known_error": "In our tests on over 100 crystals, our DFT code's and VASP's mean charges of an element differed by 0.01 e in the median, and by about 0.3 e at most, in perchlorates, where our DFT code's match a calculation with all the electrons."}, "notes": ["Sites are numbered by element in the order of the structure's list, and are given only where an element's atoms differ by 0.05 e or more.", "A Bader charge is not an oxidation state: in a salt it's usually smaller, and in an alloy it also counts how the atoms share the space.", "Our own script averages the atoms' charges, and gives any maximum of the density on a bond between two like atoms of a non-metal or metalloid to those atoms.", "Electrons between the atoms, as in an electride, count as an atom's unless the density has a maximum there."], "values": {"mean_charges_e": {"In": -0.05, "Al": 0.15}, "charges_of_unlike_sites_e": {"In1": 0.03, "In2": -0.09}, "mean_basin_volumes_Å3": {"In": 25.4, "Al": 19.4}}, "structure": {"cell": {"a": 3.152, "c": 9.607}, "sites": [["In", "1a", 0, 0, 0], ["In", "2h", 0.5, 0.5, 0.2753], ["Al", "1b", 0, 0, 0.5]], "relaxed_in": "r²SCAN", "starting_structure": "a calculated one from the Alexandria database"}, "ground_state": {"method": "r²SCAN", "program": "our DFT code", "energy_above_hull_meV_per_atom": 122, "magnetic_order": "none"}, "run_times": {"this_property": ["Our DFT code, r²SCAN single point with Bader charges (4 atoms, 2,250 k-points): 25 s on 4 vCPUs (Intel Xeon)."]}}